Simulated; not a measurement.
{"formula": "Nb2S3", "space_group": "P2_1/m", "property": "surface energy and work function", "of": {"face": "(2 0 -1)", "terminations": ["half a plane of Nb, with half a plane of S at 0.42 Å, S at 1.05 Å and 2 S at 1.90 Å beneath it as cut", "S, with half a plane of S at 0.83 Å, half a plane of Nb at 1.33 Å and 2 Nb at 2.01 Å beneath it as cut"]}, "method": {"name": "r²SCAN on a slab", "program": "dft", "known_error": "In our r²SCAN tests on four faces of Fe and Ni, work functions were 0.25 to 1.0 eV too low, and Fe's mean surface energy matched measurement; other magnets' are untested."}, "notes": ["The slab was started in the crystal's magnetic order, and no other was tried at the face.", "The surface stress is rough: in our test on one face of a metal, it went from 0.8 to 1.9 N/m with the mesh and the thickness.", "The cut isn't flat, but goes round some atoms.", "The cut breaks 10.2 Nb–S (2.61 to 2.80 Å) and 1.7 Nb–Nb (3.25 Å) bonds per nm², for the two new faces together.", "The slab's two sides differ, so its energy and stress are their means, and any pair of numbers is in the order of the terminations.", "The slab is bare and stoichiometric. A learned potential (PET-OMat) chose its cut and starting positions, from which r²SCAN relaxed it, with its middle held. A reconstruction may have been missed, and no other thickness was tried."], "caution": "The crystal's structure or ground state is in some doubt; see the notes after the results.", "values": {"mean_surface_energy_J_per_m2": 0.61, "work_function_eV": [4.07, 5.07], "mean_tensile_surface_stress_averaged_over_directions_N_per_m": 0.3, "outer_atoms_move_out_from_slab_middle_A": [{"Nb": -0.22}, {"S": -0.11}]}, "structure": {"cell": {"a": 6.225, "b": 3.377, "c": 8.883, "beta": 102.77}, "sites": [["Nb", "2e", 0.1207, 0.25, 0.1362], ["Nb", "2e", 0.3145, 0.25, 0.5077], ["S", "2e", 0.5224, 0.25, 0.3031], ["S", "2e", 0.7377, 0.25, 0.0131], ["S", "2e", 0.9625, 0.25, 0.6565]], "relaxed_in": "r²SCAN", "starting_structure": "a calculated one from the Open Quantum Materials Database", "slab": {"atoms": 40, "thickness_A": 12.3, "surface_cell": {"a": 3.38, "b": 17.48, "gamma": 90.0}}}, "ground_state": {"method": "r²SCAN", "program": "dft", "energy_above_hull_meV_per_atom": 80, "magnetic_order": "ferromagnetic", "kind_of_order_is_decided_in_this_method": false}, "notes_on_the_results": {"notes": ["The remaining notes are on the crystal's structure and ground state.", "The crystal lies 80 meV per atom above another structure of this formula, one from our own calculations in space group P6_322.", "The magnetic order is undecided, since the lowest states are too close to rank with confidence. DFT often gives a metal weak moments that the real one lacks, so this one's may not be real."]}, "run_times": {"this_property": ["The learned potential PET-OMat, first guess at the structure, which DFT may not use (10 atoms): 9 s on 4 vCPUs (AMD EPYC).", "The learned potential PET-OMat, screening and relaxations of candidate slabs, 3 runs (at most 96 atoms): from 65 s (1 face) to 3.5 min (13 faces) on 16 vCPUs, summing to 6.2 min.", "r²SCAN relaxation in a fixed cell, 4 runs (spin-polarised, cell with vacuum, 5 steps): from 31 s (20 atoms, 44 k-points) to 3.0 min (40 atoms, 33 k-points) on 16 vCPUs (AMD EPYC), summing to 7.1 min.", "r²SCAN single point, 10 runs: from 16 s (10 atoms, 1,152 k-points) to 3.0 min (40 atoms, 64 k-points, spin-polarised, cell with vacuum) on 16 vCPUs (AMD EPYC), summing to 10 min.", "Together these used 6.3 vCPU-hours.", "These runs were for 3 cuts of its faces together."]}}